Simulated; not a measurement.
{"step": "Al(C2H5)(acac)* → Al(acac)* + C2H5*", "abbreviations": {"acac": "acetylacetonate, C5H7O2"}, "face": "CoAl(110)", "about": "Part of a network of reactions for the thermal atomic layer deposition of CoAl on itself. The slab was cut from the crystal at rev-vdW-DF2's lattice (a = 2.839 Å), and is 6.2 Å thick, with its lowest 50% of atoms held and Al and Co outermost. It's the face that NiAl and RhAl have lowest in rev-vdW-DF2, and its surface energy is 5% above that of CoAl's own lowest, (210), at the middle of the film's range of chemical potentials. In rev-vdW-DF2's tests of this slab with Cl, CO and an adatom, a finer k-mesh than the energies' moved an energy of adsorption by up to 0.02 eV (0.8%), a wider cell (where the site was the same) by 0.006 eV (0.3%), and more held layers by 0.04 eV (1.9%), where the percentages are of those energies' mean size. The clean slab has no moment in rev-vdW-DF2, but r²SCAN+rVV10 has a magnetic state that is 41 meV an atom lower, which isn't used.", "method": "Plane-wave PAW DFT in our DFT code. rev-vdW-DF2 made the structures and vibrations, from starts that learned potentials proposed, and r²SCAN+rVV10, optB88-vdW and RPBE are single points on those structures. optB88-vdW is close kin to rev-vdW-DF2, so their agreement shows little, and RPBE has no dispersion, so it binds large fragments too weakly. A star marks what is adsorbed. Each fragment is alone in its cell on a clean face, where a film that grows is crowded and rough. Energies are electronic, with no zero-point energy unless they say so. The slab is Al56Co56, with its lowest 56 atoms held, in a cell of 1.60 nm² by 25 Å, with a dipole correction. Its k-mesh is 2×2 shifted for structures and 2×2 shifted for energies, which are extrapolated from a Gaussian smearing of 0.2 eV. Each energy had a search for lower electronic states. rev-vdW-DF2's also tested for a magnet, and the other methods have spin only where it found one. Wavenumbers are with the slab held still, so by the reduced mass the stretch of a bond to one of its atoms is too low, by up to about half where that atom is much the lighter. Reactants and products are each at their lowest found, and apart, from runs that aren't among those timed here. Atoms count as bonded within 1.22 times the sum of their covalent radii plus 0.1 Å, and hollows of different stacking aren't told apart.", "search": "The learned potential PET-MAD began 18 scans and 40 guesses with the bonds half made, and refined the lowest, which it also tried at 24 other places. Another learned potential climbed from 32 copies of the lowest tops. DFT tried 3 of the lowest paths, and a lower one may exist. Moves between sites and conformers are taken to be faster than the step. One calculator jumped between all these structures, which is the likely cause of any warning on its trajectory's energy.", "known_errors": ["Against 15 barriers of small molecules on Ru, Rh, Ir and NiAl, derived from measurements (three are those of functionals that match molecular beams, one of them RPBE), the mean absolute error was 0.41 eV (46% of the mean size) in rev-vdW-DF2, 0.50 (55%) in r²SCAN+rVV10, 0.35 (39%) in optB88-vdW and 0.16 (18%) in RPBE. On average rev-vdW-DF2 put the 7 from the gas 0.56 eV (77%) too low, the 5 splittings on the surface 0.29 eV (31%) too low and the 3 recombinations 0.28 eV (22%) too high. In rev-vdW-DF2, 29 differences between them of over 0.2 eV (0.87 on average) were 58% off, and 86% had the right sign. So rev-vdW-DF2 missed our pass mark (0.2 eV and 25%, with differences under 50% off and 85% right in sign). RPBE met it. Trends between faces are barely tested. No measured case had a halogen, a precursor or a large ligand, or was on Mo or a silicide.", "In all 26 whole reactions that were checked against tabulated enthalpies (of metal halides, carbonyls and RuO₄), all four methods put the way from the gaseous precursor to the film too far uphill, by a mean 1.6 to 1.9 eV a molecule (47% to 57% of the mean size). Their spread doesn't show this error, and how it's shared among the steps is unknown.", "A random 162 steps were searched again on PET-MAD alone, about three times as hard and from another seed. In rev-vdW-DF2 its top was over 0.1 eV lower (about 14% of a typical barrier) in 24, and that much higher in 11. Only 10 of the lower ones were converged saddles that lead to the products, and those were at most 0.5 eV lower.", "As a test of the program alone, VASP made r²SCAN+rVV10 single points on the same structures for 1099 steps of smaller fragments without spin. Its barriers differed from our DFT code's by a mean 0.004 eV (0.6% of their mean size), and by at most 0.03."], "outcome": "The top is a saddle that was converged on DFT's forces, with a negative curvature along its mode. DFT relaxations from its two sides gave the structures before and after it. Those could stop at 0.05 eV/Å, so either may be a shelf and no true minimum.", "top_above_the_reactants_eV": {"r²SCAN+rVV10": 0.7, "optB88-vdW": 0.83, "RPBE": 0.04}, "reaction_energy_eV": {"rev-vdW-DF2": 0.24, "r²SCAN+rVV10": 0.14, "optB88-vdW": 0.3, "RPBE": -0.58, "range": "0.88 eV, 279% of their mean size (0.16 eV without RPBE)", "signs": "differ, but only by RPBE's"}, "rates": {"about": "By transition-state theory, at kT/h over the highest in free energy of the top and the two sides, with no tunnelling, diffusion or count of equivalent paths. Where two fragments meet, a constant is per site, and is to be multiplied by both coverages. The adsorbate's atoms vibrate harmonically on a rigid slab, with imaginary modes and those under 50 cm⁻¹ raised to that, which understates the entropy of what is loosely bound.", "°C": [200, 300, 400], "forward": {"rev-vdW-DF2_zero_point_change_to_the_top_eV": -0.02, "rev-vdW-DF2_prefactor_over_the_top_at_300_°C_per_s": "2.8e+14", "log10_rate_constant_per_s": {"rev-vdW-DF2": [6.3, 7.8, 8.9], "r²SCAN+rVV10": [7.1, 8.4, 9.4], "optB88-vdW": [5.7, 7.3, 8.4], "RPBE": [13.0, 13.1, 13.1], "range": [7.3, 5.8, 4.7], "range_without_RPBE": [1.4, 1.1, 1.0]}}, "backward": {"rev-vdW-DF2_zero_point_change_to_the_top_eV": -0.01, "rev-vdW-DF2_prefactor_over_the_top_at_300_°C_per_s": "4.5e+12", "log10_rate_constant_per_s": {"rev-vdW-DF2": [7.0, 8.0, 8.7], "r²SCAN+rVV10": [6.7, 7.8, 8.5], "optB88-vdW": [7.0, 8.0, 8.7], "RPBE": [5.0, 6.1, 6.9], "range": [2.0, 1.9, 1.8], "range_without_RPBE": [0.3, 0.2, 0.2]}}}, "in_rev-vdW-DF2": {"apart": {"Al(C2H5)(acac)*": "Al to 2 Al and 1 Co; C to 1 Al and 1 Co; O to 1 Al (×2); C to 1 Co (×2)", "Al(acac)*": "Al to 2 Al and 2 Co", "C2H5*": "C to 1 Al and 2 Co"}, "along_the_path": {"before": {"eV_against_the_top_on_the_structures_mesh": -0.25, "parting_Al1–C2_Å": 2.17, "bonded": "Al to 2 Al and 2 Co; C to 1 Co"}, "top": {"eV_against_the_top_on_the_structures_mesh": 0.0, "parting_Al1–C2_Å": 3.24, "bonded": "Al to 2 Al and 2 Co; C to 1 Al and 1 Co; C to 1 Co; H to 1 Co"}, "after": {"eV_against_the_top_on_the_structures_mesh": -0.15, "parting_Al1–C2_Å": 3.55, "bonded": "Al to 2 Al and 2 Co; C to 1 Al and 2 Co; H to 1 Co (×2); C to 1 Co"}}, "at_the_top": {"bonds_to_the_slab_Å": {"Al1–Co(s)": [2.21, 2.78], "Al1–Al(s)": [2.88, 2.88], "C2–Co(s)": [2.15], "C2–Al(s)": [2.36], "C5–Co(s)": [2.37], "H8–Co(s)": [1.74]}, "own_bonds_Å": {"C2–C5": 1.53, "C5–H8": 1.16, "C9–C13": 1.49, "Al1–O14": 1.83, "C13–O14": 1.29, "C13–C15": 1.4, "C15–C17": 1.4, "C17–C18": 1.49, "Al1–O22": 1.83, "C17–O22": 1.3}, "bader_charge_e": 0.47, "bader_charges_e": {"Al1": 1.89, "C2": -0.39, "C5": -0.05, "C9": 0.02, "C13": 0.73, "O14": -1.31, "C15": -0.04, "C17": 0.72, "C18": 0.02, "O22": -1.31}, "work_function_eV": {"clean": 5.01, "with_it": 3.47}, "d_band_centre_of_the_bonded_atoms_when_clean_eV": -0.72, "largest_move_of_a_slab_atom_Å": 0.24, "wavenumbers_cm-1": "105i 20 25 43 60 96 118 123 129 133 138 153 165 194 238 264 286 319 353 396 413 420 532 535 596 644 683 786 888 936 938 956 1003 1007 1009 1016 1018 1130 1171 1172 1285 1296 1337 1345 1349 1363 1393 1412 1414 1422 1431 1497 1523 1560 2261 2811 2918 2922 2941 2949 2992 2997 3002 3056 3056 3122", "structure_Å": "Al1 0.00 0.00 1.86; C2 -2.26 -2.32 1.78; H3 -1.62 -3.16 2.11; H4 -1.88 -1.47 2.37; C5 -3.69 -2.59 2.27; H6 -4.16 -1.68 2.67; H7 -3.70 -3.36 3.06; H8 -4.48 -3.04 1.56; C9 0.84 -2.70 4.89; H10 0.51 -2.84 5.92; H11 1.94 -2.62 4.85; H12 0.57 -3.58 4.28; C13 0.24 -1.49 4.25; O14 0.65 -1.24 3.05; C15 -0.71 -0.69 4.91; H16 -1.00 -0.96 5.93; C17 -1.27 0.46 4.34; C18 -2.25 1.31 5.08; H19 -2.41 0.97 6.11; H20 -1.91 2.35 5.07; H21 -3.21 1.30 4.53; O22 -0.98 0.86 3.14; Al(s) 0.71 -2.00 -0.09; Al(s) -1.66 1.34 -0.07; Co(s) 0.68 0.49 -0.19; Co(s) -1.71 -1.19 0.03; Al(s) -1.57 -3.65 -0.04; Co(s) -3.95 -2.76 -0.07"}}, "notes": ["Whatever has over nine atoms other than H is in a wider cell than the rest. Each energy is taken against its own cell's clean slab."], "doubts": ["Some of these results are doubtful; see the notes after them."], "notes_on_the_results": {"doubts": ["Al(C2H5)(acac)* had the program's warning on its electronic state: unconfirmed nonmagnetic state."]}, "run_times": ["a search for a fragment's poses with the learned potential PET-MAD (134 atoms): 1,547 s on 16 vCPUs (Intel Xeon).", "a search for a step's saddles with the learned potential PET-MAD (134 atoms): 2,669 s on 16 vCPUs (Intel Xeon).", "rev-vdW-DF2 search for a saddle and its ends in our DFT code, with the learned potential PET-MAD choosing the steps, 2 runs (134 atoms): 1,261 to 1,426 s each on 16 vCPUs (AMD EPYC, Intel Xeon).", "rev-vdW-DF2 relaxation of a slab in our DFT code (112 atoms): 90 s on 16 vCPUs (AMD EPYC).", "rev-vdW-DF2 single point on a slab in our DFT code, with a search for lower electronic states, 3 runs (112 to 134 atoms): 39 to 2,062 s each on 16 vCPUs (AMD EPYC, Intel Xeon).", "r²SCAN+rVV10 single point on a slab in our DFT code, with a search for lower electronic states, 2 runs (112 to 134 atoms): 229 to 254 s each on 16 vCPUs (AMD EPYC, Intel Xeon).", "optB88-vdW single point on a slab in our DFT code, with a search for lower electronic states, 2 runs (112 to 134 atoms): 59 to 117 s each on 16 vCPUs (AMD EPYC, Intel Xeon).", "RPBE single point on a slab in our DFT code, with a search for lower electronic states, 2 runs (112 to 134 atoms): 37 to 53 s each on 16 vCPUs (AMD EPYC, Intel Xeon).", "searches for saddles and their ends with a learned potential, and not DFT (134 atoms): 39 s on one shared H100.", "rev-vdW-DF2 force constants of an adsorbate by finite differences in our DFT code, 4 runs (134 atoms): 1,034 to 3,445 s each on 16 vCPUs (AMD EPYC, Intel Xeon)."]}